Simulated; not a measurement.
{"formula": "Cs2ZrAs2", "space_group": "Ibam", "property": "refractive index and optical absorption", "method": {"name": "r²SCAN+rVV10 by independent particles, moved to HSE06's gap, without excitons, local fields, phonons or spin–orbit coupling", "program": "dft", "known_error": "In our tests on 54 crystals with direct gaps over 1.2 eV, it missed the refractive index measured below the gap by 3% on average, while Abbe numbers were about a quarter too high, and absorption near the edge was often only half the measured."}, "notes": ["The onsets share the error of HSE06's gap. In our tests on 150 semiconductors to which it gave 1 to 4 eV, HSE06 missed the measured gap by 0.3 eV on average, and was up to about 1 eV too narrow in ionic ones.", "Coordinates of k are in the reciprocal axes of the conventional cell."], "caution": "Some of these results are doubtful; see the notes after them.", "values": {"refractive_index_at_long_wavelengths": 2.59, "electronic_permittivity": 6.7, "refractive_index_at_589_nm": 2.46, "refractive_index_at_589_nm_by_polarisation": {"along a": 2.67, "along b": 2.76, "along c": 1.93}, "birefringence_at_long_wavelengths": 0.744, "birefringence_at_589_nm": 0.829, "abbe_number": null, "onset_of_direct_absorption_at_1_per_μm_eV": 1.16, "onset_above_band_gap_eV": 0.01, "onset_of_direct_absorption_at_10_per_μm_eV": 1.59, "direct_absorption_at_589_nm_per_μm": 13, "efficiency_of_an_ideal_solar_cell_0.5_μm_thick_by_direct_absorption_percent": 32.9}, "structure": {"cell": {"a": 7.859, "b": 14.471, "c": 6.957}, "sites": [["Cs", "8j", 0.1386, 0.3457, 0], ["Zr", "4a", 0, 0, 0.25], ["As", "8j", 0.1769, 0.0951, 0]], "relaxed_in": "r²SCAN+rVV10", "starting_structure": "a calculated one from the Alexandria database"}, "ground_state": {"method": "r²SCAN+rVV10", "program": "dft", "energy_above_hull_meV_per_atom": 0, "magnetic_order": "none"}, "notes_on_the_results": {"notes": ["Every transition is moved up by 0.28 eV, which makes the least direct gap 1.16 eV, as in HSE06. That is also its band gap.", "The transition across r²SCAN+rVV10's least direct gap, at the zone-boundary point k = (0, 1, 0), is allowed: its Kane energy 2|p|²/m is 1.91 eV, as a mean over polarisations (0.00 along a, 0.00 along b and 5.7 along c).", "Some polarisation reaches 1 per μm at 1.16 eV, and at 1.91 eV all of them do, a spread of 0.76 eV. By axis, it is first reached at 1.91 eV along a, 1.38 eV along b and 1.16 eV along c.", "Up to 8 eV, the mean ε₂, smoothed by 0.1 eV, has peaks of 4.5 at 1.7 eV, 7.6 at 3.9 eV and 7.4 at 5.0 eV.", "Light of 589 nm lies above the direct gap, so the index there is the real part of a complex one, which we haven't tested and which can change fast with the wavelength. The mean index rises by 0.1025 from 656 to 486 nm, for an Abbe number of 14.2, which doesn't count, since the crystal absorbs at or near those wavelengths.", "Sunlight (AM1.5G) offers 42.1 mA/cm² above the band gap of 1.16 eV, of which a film 500 nm thick on a mirror, with no reflection at its front, absorbs 41.4. With only the radiative loss of a perfect absorber with that gap, a film's efficiency would be 32.9%.", "The remaining notes are on the crystal's structure and ground state.", "At its size, the gap in r²SCAN+rVV10 is typically 20 to 40% too narrow, by our tests, and can be under half the real one."]}, "run_times": {"this_property": ["HSE06 single point with band energies (10 atoms, 48 k-points, bands at 4 k-points): 27 s on 16 vCPUs (AMD EPYC).", "r²SCAN+rVV10 single point with independent-particle optics (10 atoms, 75 k-points, 137 bands, k·p interpolation between the k-points): 62 s on 4 vCPUs (AMD EPYC).", "r²SCAN+rVV10 single point with independent-particle optics (10 atoms, 75 k-points, 1 k-point for the optics, 28 empty bands): 47 s on 4 vCPUs (Intel Xeon).", "Together these used 14 vCPU-minutes."]}}